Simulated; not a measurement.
{"formula": "Ba3(BO3)P", "space_group": "P6_3/mmc", "property": "point defect", "of": {"defect": "O vacancy"}, "method": {"name": "HSE06 supercell at one k-point, with the atoms held where r²SCAN left them after a search in PBEsol, and corrected for its size", "program": "VASP 6.6.1, with our DFT code for the band gap and the permittivities, and pydefect 0.10.1 for the correction", "known_error": "Seven anion vacancies' levels were 0.5 eV from measured ones on average."}, "notes": ["Charges from +2 to 0 were calculated, in a supercell of 48 atoms whose images lie 9.6 Å apart. There, at one mean-value k-point, away from Γ, VASP relaxed five defect structures with PBEsol, and then, with r²SCAN, the best at each charge that the defect held. A relaxation stops, often at its first step in the second functional, once it is predicted to gain under 4 meV more in the first or 8 meV in the second, and that gain is counted. One that runs out of steps may have up to 50 meV left. The size correction (after Kumagai and Oba) uses a static permittivity of 14.5 to 15.4 by axis.", "The remaining notes are on the crystal's structure and ground state.", "The gap in r²SCAN is typically 20 to 30% too narrow, by our tests."], "caution": "Some of these results are doubtful; see the notes after them.", "structure": {"cell": {"a": 5.515, "c": 13.615}, "sites": [["Ba", "2b", 0, 0, 0.25], ["Ba", "4f", "1/3", "2/3", 0.5989], ["B", "2c", "1/3", "2/3", 0.25], ["P", "2a", 0, 0, 0], ["O", "6h", 0.4785, 0.957, 0.25]], "relaxed_in": "r²SCAN", "starting_structure": "a measured one from the Crystallography Open Database"}, "values": {"host_band_gap_eV": 2.27, "stable_charges": [2, 1, 0], "further_charges_may_be_stable": true, "transition_levels": [{"charges": "+2/+1", "above_valence_band_eV": 0.21, "below_conduction_band_eV": 2.06}, {"charges": "+1/0", "above_valence_band_eV": 0.83, "below_conduction_band_eV": 1.44}]}, "ground_state": {"method": "r²SCAN", "program": "our DFT code", "energy_above_hull_meV_per_atom": 0, "magnetic_order": "none"}, "notes_on_the_results": {"notes": ["VASP then ran HSE06 on three of the defect's structures and on the perfect cell, with the atoms held. Those are the states that were stable in r²SCAN or might become so, and the hybrid hasn't tested any other charge. The valence-band top is the perfect cell's highest level, moved by r²SCAN's step from its k-point to the true top, and the gap of 2.3 eV is HSE06's by our DFT code.", "As the Fermi level rises through the gap, the defect's charge goes from +2 to +1, then 0. (+2/+1) lies 0.21 eV above the valence-band top and 2.06 eV below the conduction-band bottom. (+1/0) lies 0.83 eV above the valence-band top and 1.44 eV below the conduction-band bottom. No negative state was found to be stable in the gap.", "Counting from the valence-band top, the study from r²SCAN's energies, in the same gap, has (+2/+1) at 0.12 eV; (+1/0) at 0.85 eV.", "At a charge of +2, its nearest B (at first 1.39 Å away) moves about 0.45 Å outwards. At a charge of +1, with one unpaired electron and 77% of the atoms' spin on one B and two O, its nearest B (at first 1.39 Å away) moves about 0.15 Å outwards. At a charge of 0, its nearest B (at first 1.39 Å away) moves about 0.05 Å inwards.", "No run was made at a negative charge, since the search stops where PBEsol shows no level of the defect's own for more electrons, so such a state isn't ruled out. That near the valence-band top, and at so high a charge, (+2/+1) may not lie in the gap at all, given the error of the correction for the cell's size."]}, "run_times": {"this_property": ["Our DFT code, r²SCAN single point (16 atoms, 32 k-points): 7 s on 4 vCPUs (AMD EPYC).", "Our DFT code, HSE06 single point with band energies (16 atoms, 32 k-points, bands at 1 k-point): 40 s on 16 vCPUs (AMD EPYC).", "Our DFT code, r²SCAN single point with band energies (16 atoms, 81 k-points, bands at 4 k-points): 11 s on 4 vCPUs (AMD EPYC).", "Our DFT code, r²SCAN DFPT Γ-point phonons, permittivity and Born charges with their ground state (16 atoms, 50 k-points, further k-points of its own for the field's response): 51 s on 16 vCPUs (AMD EPYC).", "pydefect, finite-size charge corrections, 8 runs: 2 to 3 s each on 4 vCPUs, summing to 18 s.", "Its runs, timed or not, include those on the perfect crystal, and the semilocal search for the defect's structures."]}}